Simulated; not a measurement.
{"formula": "Ni5Pd3", "space_group": "P4/mmm", "property": "magnetic moments under pressure", "method": {"name": "r²SCAN, from cells of slightly less and more volume with the shape and atoms relaxed, at 0 K", "program": "dft", "known_error": "In our tests of r²SCAN on three strongly magnetic metals, the net moment's fall with pressure was within 12% of the measured one in two of them, but three times too small in YFe₂, and in 29 crystals whose d ln m/d ln V was 1 or more, another meta-GGA found no magnetic order in half, and typically differed by a factor of two in the rest."}, "notes": ["The remaining notes are on the crystal's structure and ground state.", "r²SCAN can give a metal moments that are too large, or that the real one lacks, and can choose the wrong order."], "caution": "Some of these results are doubtful; see the notes after them.", "values": {"log_moment_slope_with_log_volume": 0.88, "hydrostatic_bulk_modulus_GPa": 197}, "structure": {"cell": {"a": 2.633, "c": 14.163}, "sites": [["Ni", "1a", 0, 0, 0], ["Ni", "2g", 0, 0, 0.2229], ["Ni", "2h", 0.5, 0.5, 0.1129], ["Pd", "1b", 0, 0, 0.5], ["Pd", "2h", 0.5, 0.5, 0.3507]], "relaxed_in": "r²SCAN", "starting_structure": "a calculated one from the Alexandria database"}, "ground_state": {"method": "r²SCAN", "program": "dft", "energy_above_hull_meV_per_atom": 48, "magnetic_order": "ferromagnetic", "kind_of_order_is_decided_in_this_method": false}, "notes_on_the_results": {"notes": ["With 2% less and more volume (steps of 0.02 in ln V), and the shape and atoms relaxed, in the same magnetic order, the pressure changes by +4.15 and −3.75 GPa, which is a bulk modulus of 197 GPa. Each 1% of volume changes a by 0.30% and c by 0.40%.", "The integral of the spin density's size, which is 0.68 μB per atom, changes by −1.80% when squeezed and by +1.72% when stretched, so d ln m/d ln V is 0.88. The net moment changes by −0.072 and +0.068 μB per formula unit.", "Its elastic constants didn't settle whether the structure is mechanically stable, and these results are for it with its symmetry kept.", "The remaining notes are on the crystal's structure and ground state.", "The magnetic order is undecided, since the lowest states are too close to rank with confidence."]}, "run_times": {"this_property": ["r²SCAN relaxation in a fixed cell, 7 runs (8 atoms, 900 k-points, spin-polarised): from 22 s to 31 s (both of those: 3 steps) on 16 vCPUs (AMD EPYC), summing to 3.1 min."]}}